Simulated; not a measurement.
{"formula": "Mn3ZnN", "space_group": "Pm-3m", "property": "pair of antisites", "of": {"defect": "Mn and Zn on each other's sites", "charge": 0}, "method": {"name": "r²SCAN supercell, relaxed in a fixed cell", "program": "dft", "known_error": "It wasn't checked against measurement; in our tests larger cells changed it by up to 0.52 eV, and may change it by more where the two atoms aren't neighbours or leave their sites."}, "notes": ["Two nearby atoms of unlike elements, from among Mn and Zn, were exchanged in an antiferromagnetic supercell of 60 atoms that repeats every 9.6 Å, and all atoms were relaxed in the fixed cell.", "The remaining notes are on the crystal's structure and ground state.", "r²SCAN can give a metal moments that are too large, or that the real one lacks, and can choose the wrong order.", "r²SCAN's large moments on Mn made several metals' volumes over 5% too large in our tests."], "caution": "The crystal's structure or ground state is in some doubt; see the notes after the results.", "values": {"energy_to_exchange_two_nearby_atoms_eV": 1.77}, "structure": {"cell": {"a": 3.942}, "sites": [["Mn", "3c", 0, 0.5, 0.5], ["Zn", "1a", 0, 0, 0], ["N", "1b", 0.5, 0.5, 0.5]], "relaxed_in": "r²SCAN", "starting_structure": "a measured one from the Crystallography Open Database"}, "ground_state": {"method": "r²SCAN", "program": "dft", "energy_above_hull_meV_per_atom": 0, "magnetic_order": "antiferromagnetic"}, "notes_on_the_results": {"notes": ["The cheapest pair is Mn–Zn (2.80 Å), whose exchange takes 1.77 eV.", "The mean distance to the atoms that were nearest to each site goes from 1.97 to 2.07 Å with Zn on Mn's site (2 N) and from 2.79 to 2.77 Å with Mn on Zn's site (1 Zn and 11 Mn).", "The exchanged atoms' moments: Mn −3.7 μB, against −3.0 on its own site. Each is counted in a sphere whose size follows the atom's shortest bond, so part of a change can come from that. It has a net moment of 0.57 μB.", "A learned potential (PET-OMat) gave DFT its first guesses, and found no other low minimum by pushing the atoms around this pair, leaving aside any in which it goes back. Also relaxed: Mn–Zn (2.77 Å), 0.03 eV higher.", "The remaining notes are on the crystal's structure and ground state.", "In its magnetic order, a distortion strains the crystal by up to 1.1% and shifts atoms by up to 0.04 Å, which is averaged out in the structure that is given."]}, "run_times": {"this_property": ["The learned potential PET-OMat, relaxations of a supercell with an antisite pair (60 atoms, 2 defect positions): 21 s on 16 vCPUs (Intel Xeon).", "r²SCAN relaxation in a fixed cell, 3 runs (60 atoms, 3×3×3 k-mesh, spin-polarised): from 1.9 min (5 steps) to 2.6 min (7 steps) on 16 vCPUs (AMD EPYC), summing to 7.1 min.", "r²SCAN single point, 5 runs (spin-polarised): from 38 s (60 atoms, 3×3×3 k-mesh) to 8.3 min (60 atoms, 6×6×6 k-mesh) on 16 vCPUs (AMD EPYC), summing to 18 min.", "r²SCAN single point (20 atoms, 81 k-points, spin-polarised): 27 s on 4 vCPUs (AMD EPYC).", "Together these used 6.8 vCPU-hours.", "Its runs, timed or not, include those on the perfect crystal."]}}